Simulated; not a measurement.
{"material": "amorphous SiO₂/largely crystalline HfO₂ with an oxide layer of 75% Tb and 25% Y", "family": "dipole layers between amorphous silica and largely crystalline hafnia", "design": {"dopant": "Tb", "codopant": "Y", "share": 25}, "added_cations_1e14_per_cm2": {"Tb": 5.44, "Y": 1.81}, "method": "Learned potentials made this structure. NEP89 quenched the two films, and PET-MAD relaxed them, and then, with every mass set to 25 u, melted the middle of the stack at 5000 K, held it at 3200 K for 4.5 ps, cooled it to 1400 K in 9 ps and then to 100 K, and relaxed it. r²SCAN in our DFT code at 500 eV (PAW, Γ point, dipole correction) then relaxed it for up to 12 steps, towards 0.12 eV/Å. Atoms tagged 0 stayed where the potentials put them, and those tagged 2 moved as one body. The undoped stacks' and crystalline oxides' values were calculated beforehand in our DFT code, with the same PAW files. A threshold shift is the vacuum step of a blank, which is the same stack with a layer of HfO₂, less this stack's. The learned potential is poor for open 4f shells, so it melted Y in place of Tb, and only the DFT relaxation tells the two apart. There Tb is trivalent, with its 4f electrons held in the core, so their levels are left out of the gap.", "check_against_measurements": "This method missed its check: for six elements, differences between mean shifts were 0.32 V off, where 0.25 was allowed and predicting no change gives 0.44. That supports a large change's direction, and not its size. The other quantities are unchecked. No measured shift was compared for Tb. Measured with Y alone, in other stacks: −0.14 V for 0.1 nm of its oxide, and −0.22 V for 0.7 nm (Zheng et al., IEEE Transactions on Electron Devices, 2022).", "limits": "There is no silicon channel, gate metal or fixed charge, and the layer was put at the interface by hand. The potentials have no explicit long-range electrostatics. PET-MAD's energies favour large dipoles more than r²SCAN's do, so it probably exaggerates differences between layers. The slab's free faces can set its gap. The melt's height is fixed by an assumed volume for each oxide, which the added thickness mostly repeats.", "note": "This is one small glass. Its step scatters from glass to glass by 0.6 to 1.2 V, depending on the layer, so only the mean of many is a prediction. A state's shares are as our DFT code divides it among the atoms, and another division would give other shares.", "caution": "Some of these results are doubtful; see the notes after them.", "zero_of_the_shifts": "The blank only adds HfO₂ to HfO₂, which should shift nothing, yet its vacuum step lies 0.26 ± 0.05 V from that of the stack with no layer, for an unknown cause. So the zero of these shifts is unsure by about that much, and those from the blank were mostly more negative than the measured ones.", "threshold_shift_of_all_cells_V": {"mean": -0.45, "standard_error": 0.07, "cells": 126, "mean_from_the_stack_with_no_layer": -0.193}, "r2SCAN": {"vacuum_step_hafnia_less_silica_eV": -1.276, "slab_gap_eV": 4.21, "highest_filled_state_shares": {"O": 0.92, "Si": 0.0, "Hf": 0.04, "Tb": 0.03, "Y": 0.0}, "lowest_empty_state_shares": {"O": 0.39, "Si": 0.0, "Hf": 0.6, "Tb": 0.0, "Y": 0.0}, "threshold_shift_V": -0.351, "largest_force_left_eV_per_angstrom": 0.566, "dopants": {"Tb": {"effective_coordination_number": 5.53, "oxygen_bond_angstrom": 2.286, "share_of_its_oxygens_on_Si": 0.55, "share_of_its_oxygens_on_Hf": 0.45}, "Y": {"effective_coordination_number": 5.97, "oxygen_bond_angstrom": 2.292, "share_of_its_oxygens_on_Si": 0.36, "share_of_its_oxygens_on_Hf": 0.64}}, "Si_O_Si_bridges": 41, "oxygens_on_one_Si": 13, "O_O_bonds": 0}, "structure_from_the_learned_potentials": {"cell_angstrom": [10.5, 10.5, 29.0], "elements": "O O O Si O Si Si Si O O O O O O Si O Si Si O O O O O O Si O Si O O Si Si Si O Si O O O Si Si O O O O O O O O Si O O O Si O Si O O O O O O Si O Si O Si O Si O Si O Si O O O O O O O Hf O O O O O O Hf Hf Hf O Hf O Hf O O Hf O O O O O O O O O O Hf O O Hf O O O O Hf O Hf Hf O O O O Hf O Hf O O Hf O O O Hf Hf O O Hf Hf Hf Hf O Hf Hf O O Hf Tb Tb O O Y O Tb O O O Y O Tb Tb Tb O O O O O", "tags": "10100011111111100111100011000101010111110011101110101110000000100111000011211211212212221111122212121121122211221111222221211221111121222221222111111111111111111111", "positions_angstrom": [[6.811, 5.514, 15.096], [4.009, 0.845, 5.646], [1.763, 0.768, 11.481], [4.506, 9.771, 5.76], [3.148, 3.468, 6.113], [2.521, 4.906, 6.709], [4.156, 3.94, 8.926], [9.112, 2.934, 9.184], [5.236, 2.891, 14.416], [1.81, 5.79, 11.102], [7.888, 3.058, 10.275], [8.651, 10.379, 13.749], [3.289, 3.69, 10.258], [7.259, 8.781, 11.869], [5.067, 1.749, 13.259], [4.399, 2.02, 8.006], [7.486, 9.611, 5.952], [7.616, 9.6, 10.569], [3.381, 1.536, 13.363], [3.278, 9.438, 13.034], [8.074, 8.03, 15.417], [7.993, 0.663, 5.811], [10.472, 0.589, 6.195], [8.596, 8.468, 5.538], [7.262, 6.947, 14.498], [7.334, 6.402, 10.42], [9.773, 7.464, 6.093], [3.448, 8.718, 5.049], [9.188, 4.302, 8.223], [2.345, 0.253, 12.933], [3.411, 1.947, 6.708], [8.137, 5.941, 11.746], [0.634, 7.739, 5.204], [0.728, 2.067, 11.38], [2.069, 1.305, 7.366], [1.235, 10.35, 14.091], [0.539, 7.585, 12.697], [8.692, 0.988, 12.594], [2.581, 4.438, 11.568], [8.218, 0.515, 11.107], [2.666, 6.396, 6.001], [0.243, 10.16, 8.591], [8.725, 8.914, 9.637], [5.492, 4.783, 9.369], [1.454, 3.352, 12.003], [9.349, 5.873, 6.021], [6.139, 9.756, 9.763], [0.536, 6.767, 11.319], [0.549, 7.84, 10.082], [8.902, 1.745, 8.089], [5.76, 0.321, 13.581], [9.834, 4.478, 6.734], [4.856, 6.863, 11.141], [7.102, 3.105, 11.717], [10.487, 2.515, 9.992], [1.863, 9.152, 6.889], [10.144, 7.732, 7.67], [6.03, 9.548, 5.179], [9.42, 3.087, 5.929], [0.948, 4.583, 6.883], [9.185, 1.55, 6.489], [3.348, 5.159, 8.067], [5.771, 6.346, 9.929], [7.209, 9.273, 7.515], [2.166, 7.961, 5.775], [5.598, 2.442, 11.824], [10.182, 8.668, 9.004], [7.246, 4.64, 12.215], [1.078, 0.036, 7.251], [4.611, 9.432, 7.358], [5.838, 8.989, 8.313], [5.655, 7.423, 8.701], [9.052, 0.158, 16.543], [3.006, 4.278, 19.845], [1.693, 4.322, 23.898], [0.801, 9.71, 18.145], [8.064, 7.543, 19.199], [4.132, 0.813, 23.948], [9.941, 0.757, 18.164], [8.77, 3.963, 16.811], [1.728, 2.576, 21.942], [0.736, 2.499, 18.173], [1.692, 0.822, 23.895], [6.944, 7.817, 23.899], [6.024, 1.114, 16.614], [5.569, 4.316, 22.425], [0.321, 4.319, 22.423], [8.237, 6.066, 23.523], [0.527, 4.328, 20.273], [7.066, 2.711, 19.831], [3.217, 0.61, 19.607], [1.733, 5.995, 19.814], [3.029, 6.143, 18.082], [4.134, 4.315, 23.949], [5.569, 0.815, 22.426], [9.382, 0.818, 23.951], [6.201, 0.85, 20.142], [1.73, 9.567, 21.941], [5.791, 9.364, 18.225], [9.385, 4.317, 23.948], [3.361, 9.124, 17.665], [0.518, 7.779, 20.153], [9.7, 2.57, 22.133], [0.39, 5.898, 18.111], [1.712, 4.37, 15.666], [8.236, 9.565, 23.524], [9.706, 9.57, 22.135], [4.452, 2.565, 22.135], [7.062, 9.459, 19.792], [5.649, 6.114, 18.33], [6.979, 6.068, 21.94], [9.704, 6.068, 22.129], [5.761, 7.827, 20.34], [4.466, 4.353, 18.384], [3.327, 0.636, 16.101], [9.787, 4.011, 18.424], [8.234, 2.567, 23.526], [4.454, 9.564, 22.133], [6.98, 9.562, 21.942], [6.944, 4.319, 23.896], [1.694, 7.816, 23.892], [4.427, 0.555, 17.74], [1.73, 6.064, 21.936], [1.786, 6.114, 16.409], [5.808, 7.605, 14.08], [4.454, 6.065, 22.132], [0.318, 0.821, 22.425], [8.788, 2.191, 19.033], [3.528, 2.511, 18.01], [5.711, 4.321, 20.335], [1.911, 9.559, 19.809], [2.074, 2.405, 19.708], [9.386, 7.815, 23.945], [8.84, 9.932, 19.188], [0.321, 7.816, 22.42], [5.572, 7.814, 22.426], [2.985, 6.064, 23.521], [2.984, 2.567, 23.524], [4.134, 7.814, 23.949], [6.983, 6.045, 19.858], [2.985, 9.564, 23.523], [6.978, 2.566, 21.943], [6.941, 0.816, 23.896], [4.454, 7.758, 18.646], [5.188, 8.706, 12.252], [3.168, 2.763, 15.529], [8.247, 6.76, 13.188], [3.239, 7.018, 15.379], [9.871, 8.032, 18.117], [8.283, 4.567, 19.698], [6.775, 3.458, 16.067], [7.804, 2.296, 12.969], [4.514, 4.4, 16.333], [3.522, 4.695, 12.832], [4.622, 5.609, 14.385], [3.059, 7.808, 20.054], [2.603, 9.161, 15.458], [10.012, 8.656, 14.149], [7.181, 10.201, 15.417], [10.154, 1.609, 12.475], [0.697, 0.81, 20.276], [9.68, 5.81, 11.281], [6.171, 3.251, 18.153], [0.667, 7.829, 15.967]]}, "structure_after_r2SCAN": {"cell_angstrom": [10.5, 10.5, 29.0], "elements": "O O O Si O Si Si Si O O O O O O Si O Si Si O O O O O O Si O Si O O Si Si Si O Si O O O Si Si O O O O O O O O Si O O O Si O Si O O O O O O Si O Si O Si O Si O Si O Si O O O O O O O Hf O O O O O O Hf Hf Hf O Hf O Hf O O Hf O O O O O O O O O O Hf O O Hf O O O O Hf O Hf Hf O O O O Hf O Hf O O Hf O O O Hf Hf O O Hf Hf Hf Hf O Hf Hf O O Hf Tb Tb O O Y O Tb O O O Y O Tb Tb Tb O O O O O", "tags": "10100011111111100111100011000101010111110011101110101110000000100111000011211211212212221111122212121121122211221111222221211221111121222221222111111111111111111111", "positions_angstrom": [[6.678, 5.435, 14.676], [4.009, 0.845, 5.646], [1.561, 0.794, 11.015], [4.506, 9.771, 5.76], [3.148, 3.468, 6.113], [2.521, 4.906, 6.709], [4.168, 3.852, 8.837], [9.086, 2.957, 9.125], [5.11, 2.832, 14.01], [1.844, 5.637, 10.769], [7.855, 3.041, 10.166], [8.634, 10.401, 13.605], [3.288, 3.522, 10.14], [7.472, 8.759, 11.79], [4.992, 1.636, 12.916], [4.399, 2.02, 8.006], [7.486, 9.611, 5.952], [7.696, 9.617, 10.497], [3.344, 1.416, 12.787], [3.245, 9.38, 12.04], [8.33, 7.723, 15.248], [7.993, 0.663, 5.811], [10.472, 0.589, 6.195], [8.596, 8.468, 5.538], [7.364, 6.834, 14.297], [7.415, 6.329, 10.204], [9.773, 7.464, 6.093], [3.448, 8.718, 5.049], [9.188, 4.302, 8.223], [2.329, 0.143, 12.312], [3.411, 1.947, 6.708], [8.188, 5.834, 11.532], [0.634, 7.739, 5.204], [0.631, 2.105, 11.229], [2.069, 1.305, 7.366], [1.266, 10.233, 13.498], [0.629, 7.227, 12.563], [8.661, 1.016, 12.491], [2.547, 4.316, 11.369], [8.226, 0.57, 10.982], [2.666, 6.396, 6.001], [0.243, 10.16, 8.591], [8.75, 8.92, 9.544], [5.488, 4.723, 9.3], [1.42, 3.305, 11.939], [9.349, 5.873, 6.021], [6.166, 9.726, 9.774], [0.582, 6.581, 11.124], [0.564, 7.812, 10.044], [8.902, 1.745, 8.089], [5.702, 0.224, 13.259], [9.834, 4.478, 6.734], [5.04, 6.67, 11.239], [7.037, 3.071, 11.553], [10.479, 2.656, 9.876], [1.863, 9.152, 6.889], [10.144, 7.732, 7.67], [6.03, 9.548, 5.179], [9.42, 3.087, 5.929], [0.948, 4.583, 6.883], [9.185, 1.55, 6.489], [3.348, 5.159, 8.067], [5.812, 6.267, 9.87], [7.209, 9.273, 7.515], [2.166, 7.961, 5.775], [5.594, 2.331, 11.507], [10.217, 8.663, 8.978], [7.2, 4.606, 12.038], [1.078, 0.036, 7.251], [4.611, 9.432, 7.358], [5.838, 8.989, 8.313], [5.655, 7.423, 8.701], [9.062, -0.212, 16.186], [3.09, 4.54, 19.002], [1.774, 4.5, 23.032], [0.973, 9.896, 17.273], [8.102, 7.787, 18.364], [4.213, 0.991, 23.082], [10.004, 0.857, 17.592], [8.969, 4.032, 15.799], [1.81, 2.753, 21.076], [0.814, 2.592, 17.338], [1.773, 1.0, 23.029], [7.026, 7.994, 23.033], [6.248, 1.22, 16.023], [5.651, 4.494, 21.559], [0.403, 4.496, 21.557], [8.319, 6.243, 22.657], [0.61, 4.455, 19.407], [7.076, 2.924, 18.88], [3.283, 0.916, 18.94], [1.763, 6.22, 18.979], [3.049, 6.485, 17.336], [4.216, 4.493, 23.083], [5.651, 0.992, 21.56], [9.464, 0.996, 23.085], [6.179, 1.051, 19.162], [1.812, 9.744, 21.075], [5.968, 9.411, 17.268], [9.467, 4.495, 23.082], [3.461, 9.507, 17.263], [0.614, 7.988, 19.312], [9.782, 2.748, 21.267], [0.465, 6.039, 17.3], [1.316, 4.468, 15.053], [8.317, 9.742, 22.658], [9.787, 9.748, 21.269], [4.534, 2.742, 21.269], [7.146, 9.642, 18.932], [5.709, 6.3, 17.484], [7.061, 6.245, 21.074], [9.785, 6.245, 21.263], [5.841, 8.016, 19.499], [4.457, 4.609, 17.494], [3.402, 0.871, 15.48], [9.938, 4.162, 17.406], [8.316, 2.745, 22.66], [4.536, 9.742, 21.267], [7.062, 9.739, 21.076], [7.026, 4.497, 23.03], [1.775, 7.993, 23.026], [4.543, 0.883, 17.087], [1.812, 6.241, 21.07], [1.876, 6.186, 15.603], [6.062, 7.809, 13.982], [4.536, 6.242, 21.266], [0.4, 0.998, 21.559], [8.774, 2.39, 18.028], [3.59, 2.748, 17.27], [5.816, 4.513, 19.473], [2.106, 9.742, 18.964], [2.141, 2.662, 18.896], [9.467, 7.993, 23.079], [8.962, 10.21, 18.794], [0.403, 7.994, 21.554], [5.654, 7.992, 21.56], [3.067, 6.242, 22.655], [3.066, 2.744, 22.658], [4.216, 7.992, 23.083], [7.086, 6.22, 18.974], [3.067, 9.741, 22.657], [7.059, 2.743, 21.077], [7.023, 0.993, 23.03], [4.534, 7.93, 17.901], [5.305, 8.782, 12.063], [2.874, 2.988, 14.67], [8.318, 6.662, 12.95], [3.266, 7.376, 14.644], [9.904, 8.224, 17.247], [8.361, 4.779, 18.627], [7.064, 3.228, 15.19], [7.713, 2.302, 12.875], [3.862, 4.828, 15.546], [3.412, 4.531, 12.694], [4.652, 5.888, 13.766], [3.169, 7.984, 19.357], [2.424, 9.396, 15.218], [9.959, 8.541, 13.68], [7.074, 9.901, 15.187], [10.085, 1.711, 12.374], [0.758, 0.987, 19.426], [9.717, 5.63, 11.042], [6.158, 3.505, 17.201], [0.688, 7.915, 15.395]]}, "notes_on_the_results": {"known_limit": "Where our DFT code holds a lanthanide's 4f shell in the core, it uses pslibrary's PAW files with an added f projector. That projector was set by agreement with VASP, so a repeat in VASP isn't wholly independent. "}, "run_times": ["melt and quench of 2 cells with the learned potential PET-MAD, 64 runs (164 atoms): 2,499 to 4,549 s each on 4 vCPUs (AMD EPYC, Intel Xeon).", "r²SCAN relaxation in our DFT code, 127 runs (164 atoms): 147 to 1,082 s each on 16 vCPUs (AMD EPYC, Intel Xeon).", "HSE06 single point in our DFT code, 4 runs (164 atoms): 562 to 1,181 s each on 16 vCPUs (AMD EPYC, Intel Xeon)."]}